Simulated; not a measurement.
{"material": "Mg(0001) on Ta₂Si(101) (CuAl₂ structure)", "family": "metal films on silicides and a germanide", "design": {"metal": "Mg(0001)", "substrate": "Ta2Si(101)"}, "interface": "Mg(0001) on Ta₂Si(101) (CuAl₂ structure)", "metal_structure": "hcp", "model": "A clean film on a clean face, at 0 K. It is strained to a common cell with at least six of its atoms to a layer, and never to a smaller one or a multiple of that, even where the two lattices match, so it usually meets the face at many different sites. The work of adhesion is the work to part them, or twice the metal's surface energy if that is less. The contact angle follows from it by the Young–Dupré equation.", "method": "r²SCAN+rVV10 with PAW at 450 eV, in the DFT code. The learned potential PET-MAD searched for the face's reconstruction and the film's placing, and DFT relaxed the lowest that it found, with the ceramic's lower half held and the film's outer layers rigid. There is no dipole correction. Each material's crystal and surface energy, and an insulator's band edges, were calculated once beforehand, and aren't among this design's timed runs.", "check_against_measurements": {"summary": "No measurement of wetting was found for these crystals, so the values are unchecked. On insulating oxides and halides, the same method's changes were 0.73 J/m² off, against 0.84 for predicting none.", "properties": {}}, "known_limit": "The work to part is the strained film's, while the metal's surface energy is the unstrained one. The contact angle, the cap on the work of adhesion and any interface energy therefore mix the two, and may be biased where the strain changes the film's area by over 5%, as it does in this cell. The size of that bias wasn't calculated.", "caution": "Some of these results are doubtful; see the notes after them.", "work_of_adhesion_J_per_m2": 1.33, "work_to_part_J_per_m2": 2.38, "work_to_part_before_sides_relax_J_per_m2": 2.99, "work_to_part_by_PET_MAD_J_per_m2": 2.13, "given_back_as_sides_relax_J_per_m2": {"film": 0.51, "ceramic": 0.09}, "contact_angle_degrees": 0, "metal_surface_energy_J_per_m2": 0.66, "ceramic_surface_energy_mean_of_both_faces_J_per_m2": 3.06, "first_layer_above_highest_ceramic_atom_angstrom": 2.08, "first_layer_to_nearest_ceramic_atom": {"Mg–Ta": {"least_angstrom": 2.84, "mean_angstrom": 2.94, "film_atoms": 12, "film_atoms_near_the_least": 12, "near_means_within_angstrom": 0.35}, "Mg–Si": {"least_angstrom": 2.61, "mean_angstrom": 2.93, "film_atoms": 12, "film_atoms_near_the_least": 8, "near_means_within_angstrom": 0.35}}, "in_the_top_angstrom_of_a_cell_of_the_bare_face": "1 Si and 2 Ta", "area_angstrom2": 97.9, "film_principal_strains": [-0.0337, -0.0384], "angle_as_laid_between_film_shortest_in_plane_bond_and_face_shortest_repeat_degrees": 7.6, "k_mesh": [4, 2, 1], "crystals": ["Ta₂Si is indexed in I4/mcm, with a = 6.153 Å, c = 5.041 Å, as DFT relaxed it. It started from the Materials Project's entry mp-2783, which PET-MAD relaxed first."], "structure_relaxed_by_PET_MAD": {"cell_angstrom": [[3.765, 4.867, 0.0], [-12.583, 9.734, 0.0], [0.0, 0.0, 31.409]], "elements": ["Ta", "Ta", "Ta", "Ta", "Si", "Si", "Si", "Si", "Ta", "Ta", "Ta", "Ta", "Ta", "Ta", "Ta", "Ta", "Si", "Si", "Si", "Si", "Ta", "Ta", "Ta", "Ta", "Ta", "Ta", "Ta", "Ta", "Si", "Si", "Si", "Si", "Ta", "Ta", "Ta", "Ta", "Ta", "Ta", "Ta", "Ta", "Si", "Si", "Si", "Si", "Ta", "Ta", "Ta", "Ta", "Ta", "Ta", "Ta", "Ta", "Si", "Si", "Si", "Si", "Ta", "Ta", "Ta", "Ta", "Ta", "Ta", "Ta", "Ta", "Si", "Si", "Si", "Si", "Ta", "Ta", "Ta", "Ta", "Mg", "Mg", "Mg", "Mg", "Mg", "Mg", "Mg", "Mg", "Mg", "Mg", "Mg", "Mg", "Mg", "Mg", "Mg", "Mg", "Mg", "Mg", "Mg", "Mg", "Mg", "Mg", "Mg", "Mg", "Mg", "Mg", "Mg", "Mg", "Mg", "Mg", "Mg", "Mg", "Mg", "Mg", "Mg", "Mg", "Mg", "Mg", "Mg", "Mg", "Mg", "Mg", "Mg", "Mg", "Mg", "Mg", "Mg", "Mg"], "positions_angstrom": [[-7.037, 8.052, 5.583], [-8.3, 12.919, 5.583], [-0.745, 3.185, 5.583], [-2.009, 8.052, 5.583], [-4.469, 7.324, 5.5], [-5.733, 12.191, 5.5], [1.822, 2.457, 5.5], [0.559, 7.324, 5.5], [-3.141, 5.078, 6.112], [-4.404, 9.945, 6.112], [-9.432, 9.945, 6.112], [1.888, 5.078, 6.112], [-5.733, 5.706, 7.254], [-6.996, 10.573, 7.254], [0.558, 0.839, 7.254], [-0.705, 5.706, 7.254], [-5.654, 8.31, 7.668], [-10.682, 8.31, 7.668], [0.638, 3.444, 7.668], [-4.39, 3.444, 7.668], [-3.166, 7.62, 7.96], [-8.194, 7.62, 7.96], [-9.457, 12.487, 7.96], [-1.903, 2.754, 7.96], [-3.174, 5.107, 9.278], [-4.438, 9.974, 9.278], [-9.466, 9.974, 9.278], [1.854, 5.107, 9.278], [-6.957, 9.272, 9.57], [-11.985, 9.272, 9.57], [-0.665, 4.405, 9.57], [-5.693, 4.405, 9.57], [-5.664, 7.001, 9.935], [-6.927, 11.867, 9.935], [0.628, 2.134, 9.935], [-0.636, 7.001, 9.935], [-3.227, 7.628, 11.176], [-8.251, 7.608, 11.19], [-9.518, 12.492, 11.172], [-1.96, 2.744, 11.186], [-1.904, 5.354, 11.552], [-6.929, 5.36, 11.574], [-8.195, 10.216, 11.552], [-0.638, 0.492, 11.569], [-5.682, 9.505, 11.903], [-10.717, 9.51, 11.892], [0.609, 4.641, 11.9], [-4.425, 4.648, 11.893], [-5.673, 7.03, 13.181], [-6.922, 11.888, 13.123], [0.619, 2.162, 13.172], [-0.628, 7.026, 13.121], [-3.179, 6.33, 13.441], [-4.435, 11.168, 13.513], [-9.473, 11.192, 13.432], [1.862, 6.31, 13.502], [-3.073, 8.93, 13.878], [-8.111, 8.922, 13.854], [-9.372, 13.793, 13.867], [-1.815, 4.063, 13.849], [-5.729, 9.559, 15.164], [-10.688, 9.565, 15.077], [0.57, 4.699, 15.136], [-4.386, 4.702, 15.092], [-4.329, 7.335, 15.545], [-9.409, 7.263, 15.498], [-10.631, 12.194, 15.532], [-3.102, 2.405, 15.49], [-1.83, 6.513, 15.583], [-6.792, 6.592, 15.702], [-8.141, 11.358, 15.578], [-0.507, 1.716, 15.704], [-9.999, 16.037, 18.478], [-8.029, 18.3, 18.006], [-10.706, 18.702, 17.094], [-15.212, 18.553, 17.157], [-9.2, 21.402, 18.062], [-12.868, 20.562, 17.881], [-16.393, 20.876, 18.429], [-19.374, 21.325, 18.069], [-14.368, 23.169, 18.07], [-17.042, 23.551, 17.112], [-19.252, 25.371, 17.875], [-17.764, 28.278, 17.127], [-8.185, 15.968, 20.763], [-6.342, 18.396, 20.524], [-9.599, 18.62, 20.607], [-12.629, 18.926, 20.512], [-11.525, 16.184, 20.869], [-10.815, 21.39, 20.643], [-13.786, 21.797, 20.691], [-16.694, 22.516, 20.744], [-15.597, 19.336, 20.75], [-14.742, 24.87, 20.704], [-17.723, 25.339, 20.598], [-19.658, 22.94, 20.615], [-10.009, 15.199, 23.346], [-8.126, 17.632, 23.346], [-11.165, 18.038, 23.346], [-14.203, 18.443, 23.346], [-9.282, 20.471, 23.346], [-12.321, 20.877, 23.346], [-15.359, 21.282, 23.346], [-18.397, 21.688, 23.346], [-13.476, 23.716, 23.346], [-16.515, 24.121, 23.346], [-19.553, 24.527, 23.346], [-17.671, 26.96, 23.346], [-8.368, 15.875, 25.909], [-6.486, 18.308, 25.909], [-9.524, 18.714, 25.909], [-12.563, 19.119, 25.909], [-11.407, 16.28, 25.909], [-10.68, 21.553, 25.909], [-13.719, 21.958, 25.909], [-16.757, 22.364, 25.909], [-15.601, 19.525, 25.909], [-14.875, 24.797, 25.909], [-17.913, 25.203, 25.909], [-19.795, 22.769, 25.909]]}, "structure_relaxed_by_DFT": {"cell_angstrom": [[3.765, 4.867, 0.0], [-12.583, 9.734, 0.0], [0.0, 0.0, 31.409]], "elements": ["Ta", "Ta", "Ta", "Ta", "Si", "Si", "Si", "Si", "Ta", "Ta", "Ta", "Ta", "Ta", "Ta", "Ta", "Ta", "Si", "Si", "Si", "Si", "Ta", "Ta", "Ta", "Ta", "Ta", "Ta", "Ta", "Ta", "Si", "Si", "Si", "Si", "Ta", "Ta", "Ta", "Ta", "Ta", "Ta", "Ta", "Ta", "Si", "Si", "Si", "Si", "Ta", "Ta", "Ta", "Ta", "Ta", "Ta", "Ta", "Ta", "Si", "Si", "Si", "Si", "Ta", "Ta", "Ta", "Ta", "Ta", "Ta", "Ta", "Ta", "Si", "Si", "Si", "Si", "Ta", "Ta", "Ta", "Ta", "Mg", "Mg", "Mg", "Mg", "Mg", "Mg", "Mg", "Mg", "Mg", "Mg", "Mg", "Mg", "Mg", "Mg", "Mg", "Mg", "Mg", "Mg", "Mg", "Mg", "Mg", "Mg", "Mg", "Mg", "Mg", "Mg", "Mg", "Mg", "Mg", "Mg", "Mg", "Mg", "Mg", "Mg", "Mg", "Mg", "Mg", "Mg", "Mg", "Mg", "Mg", "Mg", "Mg", "Mg", "Mg", "Mg", "Mg", "Mg"], "positions_angstrom": [[-7.037, 8.052, 5.583], [-8.3, 12.919, 5.583], [-0.745, 3.185, 5.583], [-2.009, 8.052, 5.583], [-4.469, 7.324, 5.5], [-5.733, 12.191, 5.5], [1.822, 2.457, 5.5], [0.559, 7.324, 5.5], [-3.141, 5.078, 6.112], [-4.404, 9.945, 6.112], [-9.432, 9.945, 6.112], [1.888, 5.078, 6.112], [-5.733, 5.706, 7.254], [-6.996, 10.573, 7.254], [0.558, 0.839, 7.254], [-0.705, 5.706, 7.254], [-5.654, 8.31, 7.668], [-10.682, 8.31, 7.668], [0.638, 3.444, 7.668], [-4.39, 3.444, 7.668], [-3.166, 7.62, 7.96], [-8.194, 7.62, 7.96], [-9.457, 12.487, 7.96], [-1.903, 2.754, 7.96], [-3.174, 5.107, 9.278], [-4.438, 9.974, 9.278], [-9.466, 9.974, 9.278], [1.854, 5.107, 9.278], [-6.957, 9.272, 9.57], [-11.985, 9.272, 9.57], [-0.665, 4.405, 9.57], [-5.693, 4.405, 9.57], [-5.664, 7.001, 9.935], [-6.927, 11.867, 9.935], [0.628, 2.134, 9.935], [-0.636, 7.001, 9.935], [-3.197, 7.637, 11.19], [-8.224, 7.618, 11.21], [-9.488, 12.501, 11.185], [-1.932, 2.756, 11.205], [-1.912, 5.36, 11.556], [-6.94, 5.362, 11.573], [-8.202, 10.222, 11.556], [-0.649, 0.495, 11.565], [-5.692, 9.538, 11.888], [-10.722, 9.539, 11.868], [0.6, 4.674, 11.885], [-4.43, 4.678, 11.873], [-5.71, 7.023, 13.181], [-6.952, 11.884, 13.132], [0.582, 2.155, 13.168], [-0.66, 7.024, 13.129], [-3.21, 6.349, 13.453], [-4.471, 11.185, 13.524], [-9.504, 11.209, 13.44], [1.828, 6.327, 13.511], [-3.12, 8.939, 13.873], [-8.172, 8.928, 13.858], [-9.419, 13.8, 13.856], [-1.877, 4.07, 13.853], [-5.748, 9.565, 15.152], [-10.716, 9.579, 15.059], [0.546, 4.709, 15.116], [-4.415, 4.723, 15.085], [-4.382, 7.349, 15.541], [-9.472, 7.263, 15.519], [-10.688, 12.205, 15.517], [-3.162, 2.41, 15.498], [-1.885, 6.57, 15.583], [-6.845, 6.637, 15.675], [-8.198, 11.408, 15.573], [-0.563, 1.76, 15.676], [-10.062, 16.067, 18.442], [-8.07, 18.336, 17.973], [-10.739, 18.73, 17.053], [-15.271, 18.615, 17.134], [-9.276, 21.413, 18.086], [-12.826, 20.614, 17.894], [-16.569, 20.883, 18.347], [-19.549, 21.368, 18.128], [-14.437, 23.155, 18.059], [-17.079, 23.588, 17.059], [-19.25, 25.427, 17.873], [-17.845, 28.343, 17.066], [-8.227, 15.965, 20.756], [-6.361, 18.379, 20.473], [-9.613, 18.637, 20.609], [-12.636, 18.924, 20.508], [-11.531, 16.187, 20.882], [-10.832, 21.412, 20.687], [-13.79, 21.817, 20.71], [-16.708, 22.488, 20.736], [-15.614, 19.377, 20.702], [-14.781, 24.86, 20.708], [-17.764, 25.315, 20.648], [-19.688, 22.925, 20.71], [-10.018, 15.199, 23.35], [-8.136, 17.633, 23.35], [-11.174, 18.038, 23.35], [-14.213, 18.444, 23.35], [-9.292, 20.472, 23.35], [-12.33, 20.877, 23.35], [-15.369, 21.283, 23.35], [-18.407, 21.688, 23.35], [-13.486, 23.716, 23.35], [-16.525, 24.122, 23.35], [-19.563, 24.527, 23.35], [-17.681, 26.961, 23.35], [-8.378, 15.875, 25.913], [-6.496, 18.309, 25.913], [-9.534, 18.714, 25.913], [-12.572, 19.12, 25.913], [-11.417, 16.281, 25.913], [-10.69, 21.553, 25.913], [-13.728, 21.959, 25.913], [-16.767, 22.364, 25.913], [-15.611, 19.525, 25.913], [-14.884, 24.798, 25.913], [-17.923, 25.203, 25.913], [-19.805, 22.77, 25.913]]}, "work_of_adhesion_is_capped": "The calculated work to part is larger than the metal's own work of cohesion, so the work of adhesion is the latter. The work to part is the interface's, and a margin of under about 0.1 J/m² doesn't settle which would break first.", "notes_on_the_results": {"warnings": ["The first layer's atoms have moved sideways against one another by 0.9 Å in rms, so that layer has turned or rearranged under the rest of the film, and the results are for that structure. In PET-MAD this placing takes 2.13 J/m² to part, against a median of 2.12 for all 16."]}, "run_times": ["search of a film's placings with PET-MAD (120 atoms): 142 s on 16 vCPUs (AMD EPYC).", "r²SCAN+rVV10 relaxation of a slab, 5 runs (48 to 120 atoms): 58 to 758 s each on 16 vCPUs (AMD EPYC, Intel Xeon)."]}